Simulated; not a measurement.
{"formula": "Mg4Au5Bi", "space_group": "P4/mmm", "property": "plasma frequency and Fermi velocity", "method": {"name": "r²SCAN", "program": "The DFT code and BoltzTraP2 26.3.1", "known_error": "In our tests on 28 metals, its plasma frequencies missed the measured ones by 13% in the median and were mostly too high, most of all in the magnets Fe and FeSn, at 1.7 and 2.6 times the measured."}, "notes": ["BoltzTraP2 interpolated the bands from 720 irreducible k-points. The sums over the Fermi surface are at 300 K, without spin–orbit coupling. The plasma frequency is Drude's, unscreened. All electrons are taken to have one mean free path λ, which isn't calculated. Correlations that make electrons heavier are left out."], "structure": {"cell": {"a": 3.3, "c": 17.329}, "sites": [["Mg", "2g", 0, 0, 0.0941], ["Mg", "2g", 0, 0, 0.282], ["Au", "1c", 0.5, 0.5, 0], ["Au", "2h", 0.5, 0.5, 0.1882], ["Au", "2h", 0.5, 0.5, 0.3686], ["Bi", "1b", 0, 0, 0.5]], "relaxed_in": "r²SCAN", "starting_structure": "a calculated one from the Alexandria database"}, "values": {"plasma_frequency_eV": 6.34, "rms_fermi_velocity_1e5_m_per_s": 10.1, "resistivity_times_mean_free_path_1e-16_ohm_m2": 13.1, "lowest_plasma_frequency_eV": 5.29, "highest_plasma_frequency_eV": 6.81, "resistivity_times_mean_free_path_along_best_axis_1e-16_ohm_m2": 11.3, "resistivity_times_mean_free_path_along_worst_axis_1e-16_ohm_m2": 18.9}, "ground_state": {"method": "r²SCAN", "program": "dft", "energy_above_hull_meV_per_atom": 49, "magnetic_order": "none"}, "notes_on_the_results": {"notes": ["The plasma frequency is 6.81 eV in the ab plane and 5.29 along c, with a root mean square of 6.34. On their own k-mesh, these sums have 0.29 states per eV and atom at the Fermi level.", "The resistivity times λ is 11.3 × 10⁻¹⁶ Ω m² in the ab plane and 18.9 along c, with a harmonic mean of 13.1."]}, "run_times": {"this_property": ["r²SCAN single point with band energies (10 atoms, 288 k-points, bands at 56 k-points): 25 s on 4 vCPUs (AMD EPYC).", "r²SCAN single point with band energies, 6 runs (10 atoms, 288 k-points): from 8 s (bands at 128 k-points) to 30 s (bands at 720 k-points) on 16 vCPUs (AMD EPYC), summing to 1.9 min.", "BoltzTraP2, band interpolation and Boltzmann transport, 4 runs (10 atoms, 6 bands): from 15 s (304 irreducible k-points) to 21 s (128 irreducible k-points) on 4 vCPUs (AMD EPYC), summing to 75 s.", "Together these used 37 vCPU-minutes."]}}